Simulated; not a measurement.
{"formula": "Rb5GdCr4O16", "space_group": "P2/m", "property": "electric field gradients and quadrupole couplings", "method": {"name": "r²SCAN", "program": "dft", "known_error": "In our tests on 74 crystals, none a known magnet or with a U, 83 quadrupole couplings lay typically 10% from the measured ones, but small ones can be far off, and in four salts with nearly degenerate d orbitals Fe's Mössbauer splittings were mostly 1.6 to 3 times too large."}, "notes": ["The gradients are for atoms at rest. Vzz is the tensor's principal value of largest size. A coupling is the size of eQVzz/h, for the isotope's tabulated quadrupole moment Q (Stone, IAEA, INDC(NDS)-0833, 2021). A site's number counts its element's sites in the structure's order.", "Spin–orbit coupling is left out, which can move the gradients at and beside Gd. In our tests it moved some heavy elements' by next to nothing, and Bi's in Bi₂Se₃ by over half.", "The gradient at Gd is less sure than the known error says: in our tests on three metals, Gd's was 0.4 to 1.6 times the measured one.", "The gradients are those of the magnetic state, whose order, uneven filling of the orbitals or slight distortion can give a site a gradient or an asymmetry that the structure's symmetry forbids. Where it makes a site's atoms differ, the largest is given. An NQR line leaves out the hyperfine field of that order, which would split it.", "The remaining notes are on the crystal's structure and ground state.", "The gap in r²SCAN is typically 20 to 30% too narrow, by our tests.", "r²SCAN can choose the wrong magnetic order, or give one to a crystal that really has none."], "caution": "Some of these results are doubtful; see the notes after them.", "structure": {"cell": {"a": 8.018, "b": 5.869, "c": 9.696, "beta": 109.68}, "sites": [["Rb", "1a", 0, 0, 0], ["Rb", "2m", 0.4073, 0, 0.8032], ["Rb", "2n", 0.122, 0.5, 0.7079], ["Gd", "1h", 0.5, 0.5, 0.5], ["Cr", "2m", 0.2095, 0, 0.3989], ["Cr", "2n", 0.2999, 0.5, 0.1035], ["O", "2m", -0.0048, 0, 0.3257], ["O", "2m", 0.2945, 0, 0.272], ["O", "2n", 0.1274, 0.5, 0.1543], ["O", "2n", 0.4824, 0.5, 0.2568], ["O", "4o", 0.2802, 0.2353, 0.5002], ["O", "4o", 0.2981, 0.2762, 0.0034]], "relaxed_in": "r²SCAN", "starting_structure": "a guess, made by putting other elements into another crystal's structure, and relaxing or resizing it with learned potentials"}, "values": {"sites": {"Rb1": {"Vzz_1e21_V_per_m2": -6.18, "asymmetry": 0.24, "Vzz_axis": "at 37° to its shortest bond (to O)", "isotope": "87Rb", "quadrupole_coupling_size_MHz": 19.9, "highest_NQR_line_MHz": 10.1}, "Rb2": {"Vzz_1e21_V_per_m2": -3.61, "asymmetry": 0.42, "Vzz_axis": "towards a neighbouring O", "isotope": "87Rb", "quadrupole_coupling_size_MHz": 11.6, "highest_NQR_line_MHz": 5.99}, "Rb3": {"Vzz_1e21_V_per_m2": -4.89, "asymmetry": 0.44, "Vzz_axis": "towards a neighbouring O", "isotope": "87Rb", "quadrupole_coupling_size_MHz": 15.8, "highest_NQR_line_MHz": 8.14}, "Gd": {"Vzz_1e21_V_per_m2": -22.0, "asymmetry": 0.18, "isotope": "155Gd", "quadrupole_coupling_size_MHz": 674, "highest_NQR_line_MHz": 339}, "Cr1": {"Vzz_1e21_V_per_m2": -1.16, "asymmetry": 0.71, "isotope": "53Cr", "quadrupole_coupling_size_MHz": 4.22, "highest_NQR_line_MHz": 2.28}, "Cr2": {"Vzz_1e21_V_per_m2": -1.22, "asymmetry": 0.72, "isotope": "53Cr", "quadrupole_coupling_size_MHz": 4.42, "highest_NQR_line_MHz": 2.39}, "O1": {"Vzz_1e21_V_per_m2": 2.95, "asymmetry": 0.89, "isotope": "17O", "quadrupole_coupling_size_MHz": 1.83, "highest_NQR_line_MHz": 0.492}, "O2": {"Vzz_1e21_V_per_m2": -2.51, "asymmetry": 0.63, "isotope": "17O", "quadrupole_coupling_size_MHz": 1.56, "highest_NQR_line_MHz": 0.438}, "O3": {"Vzz_1e21_V_per_m2": 2.72, "asymmetry": 0.89, "isotope": "17O", "quadrupole_coupling_size_MHz": 1.68, "highest_NQR_line_MHz": 0.453}, "O4": {"Vzz_1e21_V_per_m2": 4.11, "asymmetry": 0.19, "isotope": "17O", "quadrupole_coupling_size_MHz": 2.55, "highest_NQR_line_MHz": 0.759}, "O5": {"Vzz_1e21_V_per_m2": 3.94, "asymmetry": 0.44, "isotope": "17O", "quadrupole_coupling_size_MHz": 2.44, "highest_NQR_line_MHz": 0.706}, "O6": {"Vzz_1e21_V_per_m2": 3.26, "asymmetry": 0.92, "isotope": "17O", "quadrupole_coupling_size_MHz": 2.02, "highest_NQR_line_MHz": 0.54}}}, "ground_state": {"method": "r²SCAN", "program": "dft", "energy_above_hull_meV_per_atom": 0, "magnetic_order": "ferromagnetic", "kind_of_order_is_decided_in_this_method": false}, "notes_on_the_results": {"notes": ["Where the asymmetry is near 1, Vzz's sign and axis say little.", "The remaining notes are on the crystal's structure and ground state.", "The magnetic order is undecided, since the lowest states are too close to rank with confidence."]}, "run_times": {"this_property": ["r²SCAN single point with electric field gradients (26 atoms, 96 k-points, spin-polarised): 83 s on 16 vCPUs (Intel Xeon)."]}}